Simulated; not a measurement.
{"formula": "BaPdSn3", "space_group": "I4mm", "property": "core-level shift in X-ray photoemission", "of": {"line": "Sn 3d", "reference": "white tin, in space group 141"}, "method": {"name": "r²SCAN without spin–orbit coupling, with a core electron lifted to the Fermi level on one atom in a supercell of 40 atoms, and the valence electrons relaxed (ΔSCF). Our own script subtracts the reference crystal's result", "program": "VASP 6.6.1", "known_error": "In our tests on 43 lines of metals it missed the measured shifts by 0.3 eV on average, and Pd's and Pt's in intermetallics were about 0.6 too high."}, "notes": ["The sites of Sn are numbered as the structure lists them, and a value without a site is the mean over its atoms.", "A positive shift is a higher binding energy than the reference's. The initial-state part is from the level's depth in the ground state, and the screening part is positive where the hole is screened less well than in the reference. Satellites, vibrations and surfaces are left out.", "The level's depth is from the crystal's own cell, and the screening part from two runs of the supercell with the same settings, with the hole and without. There the hole's atom is a species of its own, and the others may have softer PAW files.", "The reference was calculated at its measured structure."], "values": {"binding_energy_from_the_fermi_level_eV": 484.87, "binding_energy_shift_eV": -0.03, "initial_state_part_eV": -0.13, "screening_part_eV": 0.1, "binding_energy_from_the_fermi_level_by_site_eV": {"Sn1": 484.82, "Sn2": 484.89}, "binding_energy_shift_by_site_eV": {"Sn1": -0.08, "Sn2": -0.01}, "initial_state_part_by_site_eV": {"Sn1": -0.14, "Sn2": -0.12}, "screening_part_by_site_eV": {"Sn1": 0.07, "Sn2": 0.11}, "counted_from": "the Fermi level", "reference_counted_from": "the Fermi level"}, "structure": {"cell": {"a": 4.934, "c": 11.219}, "sites": [["Ba", "2a", 0, 0, 0], ["Pd", "2a", 0, 0, 0.3501], ["Sn", "2a", 0, 0, 0.588], ["Sn", "4b", 0, 0.5, 0.2504]], "relaxed_in": "r²SCAN", "starting_structure": "a calculated one from the Materials Project"}, "ground_state": {"method": "r²SCAN", "program": "our DFT code", "energy_above_hull_meV_per_atom": 0, "magnetic_order": "none"}, "run_times": {"this_property": ["VASP, r²SCAN ground state with its core levels, 2 runs: 51 s (2 atoms, 4,320 k-points) and 57 s (5 atoms, 600 k-points) on 16 vCPUs (AMD EPYC).", "VASP, r²SCAN ΔSCF core-level binding energy from a ground state and a core-hole run, 3 runs: from 2.8 min (32 atoms, 3×3×3 k-mesh) to 6.5 min (40 atoms, 32 k-points) on 16 vCPUs (AMD EPYC), summing to 15 min.", "Together these used 4.5 vCPU-hours.", "Its runs, timed or not, include those on its reference."]}}